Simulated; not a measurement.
{"formula": "Hf2ON2", "space_group": "P1", "property": "elastic stiffness", "method": {"name": "r²SCAN, from the stresses under strains of about 1% with the atoms relaxed, at 0 K", "program": "dft", "known_error": "In our tests of r²SCAN on semiconductors and insulators without moments, the bulk modulus was typically 6% from the measured one (167 crystals), and the shear modulus 4%, mostly too high (57)."}, "notes": ["The constants are the independent ones, in Voigt's notation, with x along a and y in the plane of a and b.", "The first three moduli are a polycrystal's, as Hill's means of Reuss's and Voigt's bounds, and they give the sound speeds and the Debye temperature. The hydrostatic bulk modulus is a single crystal's, in the limit of zero pressure. The minimum conductivity is Cahill's estimate of what vibrations alone would carry in the same solid fully disordered, at high temperature, and isn't the crystal's.", "An elastically stable crystal can still have unstable vibrations.", "The values leave out spin–orbit coupling.", "The remaining notes are on the crystal's structure and ground state.", "The gap in r²SCAN is typically 20 to 30% too narrow, by our tests."], "structure": {"cell": {"a": 8.683, "b": 8.696, "c": 8.703, "alpha": 109.38, "beta": 109.34, "gamma": 109.37}, "sites": [["Hf", "1a", 0, 0, 0], ["Hf", "1a", 0.0035, 0.5029, 0.5039], ["Hf", "1a", 0.0386, 0.246, 0.7152], ["Hf", "1a", 0.21, 0.4502, 0.1687], ["Hf", "1a", 0.2332, 0.207, 0.4562], ["Hf", "1a", 0.2642, 0.7167, 0.9691], ["Hf", "1a", 0.2879, 0.9674, 0.7485], ["Hf", "1a", 0.475, 0.1904, 0.22], ["Hf", "1a", 0.4995, 0.4261, 0.9334], ["Hf", "1a", 0.505, 0.9328, 0.4344], ["Hf", "1a", 0.5365, 0.7575, 0.7179], ["Hf", "1a", 0.7178, 0.4742, 0.6843], ["Hf", "1a", 0.7452, 0.2197, 0.9574], ["Hf", "1a", 0.7624, 0.717, 0.4681], ["Hf", "1a", 0.7809, 0.9653, 0.2592], ["Hf", "1a", 0.9566, 0.686, 0.2146], ["O", "1a", 0.1987, 0.9378, 0.9507], ["O", "1a", 0.2172, 0.7242, 0.2087], ["O", "1a", 0.4714, 0.6713, 0.4339], ["O", "1a", 0.4772, 0.4851, 0.6981], ["O", "1a", 0.4902, 0.1814, 0.4843], ["O", "1a", 0.736, 0.9758, 0.001], ["O", "1a", 0.9803, 0.4848, 0.7438], ["O", "1a", 0.9907, 0.4447, 0.2402], ["N", "1a", 0.0108, 0.252, 0.454], ["N", "1a", 0.0243, 0.7604, 0.4989], ["N", "1a", 0.0244, 0.9423, 0.2254], ["N", "1a", 0.2388, 0.1707, 0.6915], ["N", "1a", 0.2699, 0.2654, 0.2423], ["N", "1a", 0.2894, 0.7023, 0.7342], ["N", "1a", 0.2945, 0.4906, 0.9791], ["N", "1a", 0.5153, 0.9892, 0.6949], ["N", "1a", 0.5183, 0.9548, 0.1928], ["N", "1a", 0.5222, 0.2261, 0.0124], ["N", "1a", 0.702, 0.6805, 0.1949], ["N", "1a", 0.7207, 0.4415, 0.4269], ["N", "1a", 0.7636, 0.4537, 0.9298], ["N", "1a", 0.7805, 0.9877, 0.5145], ["N", "1a", 0.7932, 0.7495, 0.7421], ["N", "1a", 0.9756, 0.2032, 0.9241]], "relaxed_in": "r²SCAN", "starting_structure": "a calculated one from the Materials Project"}, "values": {"bulk_modulus_GPa": 225, "shear_modulus_GPa": 109, "young_modulus_GPa": 281, "poisson_ratio": 0.29, "elastically_stable": true, "elastic_constants_GPa": {"C11": 371, "C12": 152, "C13": 147, "C22": 375, "C23": 155, "C33": 370, "C44": 111, "C55": 107, "C66": 106, "C14": -1.6, "C15": -0.9, "C16": -1.8, "C24": -0.6, "C25": 1.0, "C26": -7.3, "C34": 0.9, "C35": -0.6, "C36": 7.4, "C45": 8.4, "C46": -0.5, "C56": -0.9}, "density_g_per_cm3": 10.5, "hydrostatic_bulk_modulus_GPa": 225, "bulk_modulus_bounds_GPa": [225, 225], "shear_modulus_bounds_GPa": [108, 109], "universal_anisotropy_index": 0.03, "bulk_over_shear_modulus": 2.07, "young_moduli_along_x_y_z_GPa": [286, 283, 283], "linear_compressibilities_along_x_y_z_per_TPa": [1.52, 1.43, 1.5], "longitudinal_sound_speed_km_per_s": 5.94, "transverse_sound_speed_km_per_s": 3.22, "mean_sound_speed_km_per_s": 3.59, "debye_temperature_K": 458, "minimum_lattice_thermal_conductivity_W_per_m_K": 1.3}, "ground_state": {"method": "r²SCAN", "program": "dft", "energy_above_hull_meV_per_atom": 0, "magnetic_order": "none"}, "run_times": {"this_property": ["r²SCAN relaxation in a fixed cell for the elastic constants, 13 runs (40 atoms, 48 k-points): from 68 s to 4.2 min (both of those: 5 steps) on 16 vCPUs, summing to 35 min."]}}